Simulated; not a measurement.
{"formula": "Ba2Co5P4", "space_group": "C2/m", "property": "plasma frequency and Fermi velocity", "method": {"name": "r²SCAN", "program": "The DFT code and BoltzTraP2 26.3.1", "known_error": "In our tests on 28 metals, its plasma frequencies missed the measured ones by 13% in the median and were mostly too high, most of all in the magnets Fe and FeSn, at 1.7 and 2.6 times the measured."}, "notes": ["BoltzTraP2 interpolated the bands from 1334 irreducible k-points. The sums over the Fermi surface are at 300 K, without spin–orbit coupling. The plasma frequency is Drude's, unscreened. All electrons are taken to have one mean free path λ, which isn't calculated. Correlations that make electrons heavier are left out.", "These are the figures of the magnetic order that is given, and can change much with that order.", "The remaining notes are on the crystal's structure and ground state.", "r²SCAN puts the magnetic metals Cr, Fe and Co too low in energy beside many of their compounds, so one that has been made can seem unstable, most of all where that element is among its competing phases.", "r²SCAN can give a metal moments that are too large, or that the real one lacks, and can choose the wrong order."], "structure": {"cell": {"a": 11.724, "b": 3.733, "c": 9.613, "beta": 119.59}, "sites": [["Ba", "4i", 0.3229, 0, 0.3597], ["Co", "2a", 0, 0, 0], ["Co", "4i", 0.1652, 0, 0.9241], ["Co", "4i", 0.4703, 0, 0.8097], ["P", "4i", 0.0276, 0, 0.3027], ["P", "4i", 0.3604, 0, 0.9483]], "relaxed_in": "r²SCAN", "starting_structure": "a calculated one, made by putting other elements into a structure from the Materials Project or the Crystallography Open Database and relaxing it with the learned potential PET-OMat"}, "values": {"plasma_frequency_eV": 2.26, "rms_fermi_velocity_1e5_m_per_s": 2.71, "resistivity_times_mean_free_path_1e-16_ohm_m2": 28.3, "lowest_plasma_frequency_eV": 1.18, "highest_plasma_frequency_eV": 3.21, "resistivity_times_mean_free_path_along_best_axis_1e-16_ohm_m2": 14.4, "resistivity_times_mean_free_path_along_worst_axis_1e-16_ohm_m2": 74.2}, "ground_state": {"method": "r²SCAN", "program": "dft", "energy_above_hull_meV_per_atom": 60, "magnetic_order": "antiferromagnetic"}, "notes_on_the_results": {"notes": ["The plasma frequency is 3.21 eV along b, 1.89 at 12° from c and 1.18 at 12° from the normal to the bc plane, with a root mean square of 2.26. On their own k-mesh, these sums have 0.44 states per eV and atom at the Fermi level.", "The resistivity times λ is 14.4 × 10⁻¹⁶ Ω m² along b, 42.7 at 18° from c and 74.2 at 18° from the normal to the bc plane, with a harmonic mean of 28.3."]}, "run_times": {"this_property": ["r²SCAN single point with band energies, 11 runs (22 atoms, 270 k-points, spin-polarised): from 69 s (bands at 64 k-points) to 2.9 min (bands at 320 k-points) on 16 vCPUs (AMD EPYC), summing to 20 min.", "BoltzTraP2, band interpolation and Boltzmann transport, 4 runs (22 atoms, 20 bands): from 5 s (64 irreducible k-points) to 13 s (1,334 irreducible k-points) on 4 vCPUs (AMD EPYC), summing to 31 s.", "Together these used 5.4 vCPU-hours."]}}